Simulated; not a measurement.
{"formula": "Sr2Mn2P2N", "space_group": "C2/m", "property": "magnetic ground state among collinear orders", "method": {"name": "r²SCAN", "program": "dft", "known_error": "On metals of V to Ni other than oxides and halides in our tests, it told rightly whether a magnet has a net moment or is an antiferromagnet in 82 of 96, made strong magnets' net moments 14% too large on average, and gave moments to 13 of 22 that have no magnetic order. Its competing phases and elements may have used any of our builds. Put on one zero, their energies agreed within 0.13 meV per atom in nine of ten, but about one magnetic run in fifty ended in another state."}, "notes": ["The moments are spins alone, and a site's is that within a sphere whose radius is about 0.4 of its atom's shortest bond.", "Plain r²SCAN's moments in the antiferromagnetic metals that we tested were about right where the measured ones are large, but 1 to 2 μB too high where those are about 2 μB or less. Plain r²SCAN also gives moments, small or large, to many metals that have no magnetic order."], "caution": "Some of these results are doubtful; see the notes after them.", "values": {"magnetic_order": "antiferromagnetic", "kind_of_order_is_decided_in_this_method": true, "net_moment_μB_per_formula_unit": 0.0, "site_moments_μB": {"Mn": [2.92, -2.92], "P": [0.08, -0.08]}, "list_of_orders": [{"order": "the ground state's order (spins opposed in all of the Mn–Mn pairs at 2.92 Å, all at 3.84 Å, none at 5.73 Å and none at 6.88 Å)", "energy_meV_per_magnetic_atom": -387}, {"order": "spins opposed in all of the Mn–Mn pairs at 2.92 Å, all at 3.84 Å, all at 5.73 Å and all at 6.88 Å", "energy_meV_per_magnetic_atom": -363}, {"order": "spins opposed in all of the Mn–Mn pairs at 2.92 Å, none at 3.84 Å, all at 5.73 Å and none at 6.88 Å", "energy_meV_per_magnetic_atom": -313}, {"order": "spins opposed in all of the Mn–Mn pairs at 2.92 Å, none at 3.84 Å, none at 5.73 Å and all at 6.88 Å", "energy_meV_per_magnetic_atom": -303}, {"order": "parallel spins", "energy_meV_per_magnetic_atom": 0}]}, "structure": {"cell": {"a": 11.434, "b": 3.862, "c": 7.154, "beta": 122.39}, "sites": [["Sr", "4i", 0.4446, 0, 0.6989], ["Mn", "4i", 0.1843, 0, 0.0707], ["P", "4i", 0.1864, 0, 0.7317], ["N", "2a", 0, 0, 0]], "relaxed_in": "r²SCAN", "starting_structure": "a calculated one from the Alexandria database"}, "ground_state": {"method": "r²SCAN", "program": "dft", "energy_above_hull_meV_per_atom": 0}, "notes_on_the_results": {"notes": ["By their coarse meshes of k-points, the list's energies can be several meV off.", "Spins are opposed in all of the Mn–Mn pairs at 2.94 Å and in all at 3.77 Å. The pairs that N bridges at over 140° are Mn–N–Mn at 3.77 Å (180°), all opposed.", "This is the lowest state found from 15 collinear starts. The list's distances and energies, per Mn, are from rougher runs with fewer k-points, on the structure relaxed from parallel spins. With the two compared states relaxed and with the full k-points, this state lies 421 meV per Mn below parallel spins. The list leaves out further states, from −299 up."]}}